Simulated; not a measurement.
{"series": "H, at the vacancy that O200 leaves in a stack of SiO₂ on Si(001) (model 3), and in stacks of the same bonding, by the channel's share of Ge", "what_changes": "the channel's share of Ge", "about": "These values are gathered from the members' own records, and the series may have further members that aren't given here. A pair of members is compared in the methods that have both. The methods disagree on it if two put it in opposite orders, each by more than any stated margin, and it's otherwise too close to tell if one is within that margin. Signs are counted likewise. A percentage is null where the mean size is within the margin. Agreement between methods doesn't show that they're right.", "quantities": [{"quantity": "the binding energy against the free atoms or radicals, in eV, with the Fermi level at mid-gap in the material that each member names", "methods_and_checks": [{"for": ["25%: a vacancy of O, with Si₀.₇₅Ge₀.₂₅"], "about": "Plane-wave PAW DFT, with waves that fade out about a cutoff of 510 eV and end at 561, the one k-point (¼, ¼, ¼) and 0.01 eV of Gaussian smearing. The meta-GGA r²SCAN and the screened hybrid HSE06 each relaxed all the atoms, at a fixed lattice. The learned potential PET-MAD proposed the forms. Each defect is in its lowest held charge, and a group such as OH is whole unless a note says otherwise. A layer's band edges are calculated apart, in the same functional on a k-mesh, and lined up by the potential at its inner atoms. They are the bulk material's, and lack a thin layer's confinement, though a monolayer's are those of the lone sheet. A crystal's have r²SCAN's shift from spin–orbit coupling, which nothing else has, and a glass's lie in the tails of its bands. Against 10 measured activation energies of H₂'s reaction with dangling bonds and of the H's loss, with zero-point terms, HSE06 was 0.35 eV off on average (16% of their size). That missed our marks, but beat predicting no change between like cases. The others' mean misses were: HISS 0.36 eV (17%), r²SCAN 0.39 eV (18%). At the Si and Ge of a channel, its barriers counted from H₂ in the gas were on average 0.33 eV too low (21%), and its energies to free an H atom 0.48 eV too high (18%). Some of the measured barriers count from H₂ dissolved in the oxide, which could move that first error by 0.1 eV (6%) either way. Those are all in Si, SiGe, SiC or SiO₂, and no other material's, passivant's or step's energy was checked. r²SCAN's anharmonic X–H stretches were on average 2.6% from 12 measured ones, some of them on free surfaces. That failed our check, as it did no better between like cases than predicting no change. Against 10 measured levels of dangling bonds at Si and SiC under SiO₂, HSE06 was 0.58 eV off on average (28% of the gap). That failed our check, as it did no better between like cases than predicting no change. On Si its +1/0 levels were on average 0.31 eV too low (28%), and its 0/−1 levels 0.13 eV too high (12%). On SiC those of a C adatom over a second-layer C, which may not be the measured centre, were 2.01 eV too high (62%). Against 46 measured levels of main-group defects in bulk crystals, placed in the middle of such stacks' channels, HSE06 gave a value for 43, and was 0.13 eV off on average (7% of the gap). That missed our marks, but beat predicting no change between like cases. Against 24 measured levels of transition metals placed likewise, HSE06 was 0.18 eV off on average (13% of the gap). That passed our check. Against 9 measured levels in insulators, which are less surely assigned, HSE06 gave a value for 7, and was 0.54 eV off on average (8% of the insulator's calculated gap), mostly too low. That missed our marks, but beat predicting no change between like cases. Against 36 measured valence offsets at insulators, HSE06 was 0.73 eV off on average (36% of their size), mostly too low. That missed our marks, but beat predicting no change between like cases. HSE06's isotropic hyperfine couplings were a median of 22% from 9 measured ones. That missed our marks, but beat predicting no change between like cases. On SiO₂ on strained Si₀.₇₅Ge₀.₂₅(001): The disorder of so small a cell leaves a built-in field of about 0.5 V/nm in the film, in HSE06, which shifts its levels with depth. The alloy's order has two planes of pure Si and two of half Ge in turn, which a trend with depth will follow. The three planes beside interface 2 have no Ge."}, {"for": ["50%: a vacancy of O, with Si₀.₅Ge₀.₅"], "about": "Plane-wave PAW DFT, with waves that fade out about a cutoff of 510 eV and end at 561, the one k-point (¼, ¼, ¼) and 0.01 eV of Gaussian smearing. The meta-GGA r²SCAN and the screened hybrid HSE06 each relaxed all the atoms, at a fixed lattice. The learned potential PET-MAD proposed the forms. Each defect is in its lowest held charge, and a group such as OH is whole unless a note says otherwise. A layer's band edges are calculated apart, in the same functional on a k-mesh, and lined up by the potential at its inner atoms. They are the bulk material's, and lack a thin layer's confinement, though a monolayer's are those of the lone sheet. A crystal's have r²SCAN's shift from spin–orbit coupling, which nothing else has, and a glass's lie in the tails of its bands. Against 10 measured activation energies of H₂'s reaction with dangling bonds and of the H's loss, with zero-point terms, HSE06 was 0.35 eV off on average (16% of their size). That missed our marks, but beat predicting no change between like cases. The others' mean misses were: HISS 0.36 eV (17%), r²SCAN 0.39 eV (18%). At the Si and Ge of a channel, its barriers counted from H₂ in the gas were on average 0.33 eV too low (21%), and its energies to free an H atom 0.48 eV too high (18%). Some of the measured barriers count from H₂ dissolved in the oxide, which could move that first error by 0.1 eV (6%) either way. Those are all in Si, SiGe, SiC or SiO₂, and no other material's, passivant's or step's energy was checked. r²SCAN's anharmonic X–H stretches were on average 2.6% from 12 measured ones, some of them on free surfaces. That failed our check, as it did no better between like cases than predicting no change. Against 10 measured levels of dangling bonds at Si and SiC under SiO₂, HSE06 was 0.58 eV off on average (28% of the gap). That failed our check, as it did no better between like cases than predicting no change. On Si its +1/0 levels were on average 0.31 eV too low (28%), and its 0/−1 levels 0.13 eV too high (12%). On SiC those of a C adatom over a second-layer C, which may not be the measured centre, were 2.01 eV too high (62%). Against 46 measured levels of main-group defects in bulk crystals, placed in the middle of such stacks' channels, HSE06 gave a value for 43, and was 0.13 eV off on average (7% of the gap). That missed our marks, but beat predicting no change between like cases. Against 24 measured levels of transition metals placed likewise, HSE06 was 0.18 eV off on average (13% of the gap). That passed our check. Against 9 measured levels in insulators, which are less surely assigned, HSE06 gave a value for 7, and was 0.54 eV off on average (8% of the insulator's calculated gap), mostly too low. That missed our marks, but beat predicting no change between like cases. Against 36 measured valence offsets at insulators, HSE06 was 0.73 eV off on average (36% of their size), mostly too low. That missed our marks, but beat predicting no change between like cases. HSE06's isotropic hyperfine couplings were a median of 22% from 9 measured ones. That missed our marks, but beat predicting no change between like cases. For SiO₂ on strained Si₀.₅Ge₀.₅(001), the HSE06 barrier for electrons from Si₀.₅Ge₀.₅ into amorphous SiO₂, as a mean over its interfaces, is 0.70 eV (23%) under one laboratory's measurement. On SiO₂ on strained Si₀.₅Ge₀.₅(001): The disorder of so small a cell leaves a built-in field of about 0.5 V/nm in the film, in HSE06, which shifts its levels with depth."}], "members": [{"member": "25%: a vacancy of O, with Si₀.₇₅Ge₀.₂₅", "HSE06": 1.59, "HISS": 1.81, "r²SCAN": 1.75}, {"member": "50%: a vacancy of O, with Si₀.₅Ge₀.₅", "HSE06": 1.56, "HISS": 1.79, "r²SCAN": 1.73}], "agreement": {"margin": 0.05, "all methods": {"on_each_member's_sign": {"agree": 2, "disagree": 0}, "on_each_pair's_order": {"agree": 0, "disagree": 0, "too_close_to_tell": 1}}, "HISS against HSE06": {"on_each_member's_sign": {"agree": 2, "disagree": 0}, "on_each_pair's_order": {"agree": 0, "disagree": 0, "too_close_to_tell": 1}, "mean_difference": 0.225, "mean_absolute_difference_as_percent_of_the_mean_size": 14.3, "mean_absolute_difference_in_changes_between_members_as_percent_of_their_mean_size": null}, "r²SCAN against HSE06": {"on_each_member's_sign": {"agree": 2, "disagree": 0}, "on_each_pair's_order": {"agree": 0, "disagree": 0, "too_close_to_tell": 1}, "mean_difference": 0.165, "mean_absolute_difference_as_percent_of_the_mean_size": 10.5, "mean_absolute_difference_in_changes_between_members_as_percent_of_their_mean_size": null}}}, {"quantity": "the energy that passivation takes up, in eV, with atoms exchanged with their elements and the Fermi level at mid-gap in the material that each member names", "methods_and_checks": [{"for": ["25%: a vacancy of O, with Si₀.₇₅Ge₀.₂₅"], "about": "Plane-wave PAW DFT, with waves that fade out about a cutoff of 510 eV and end at 561, the one k-point (¼, ¼, ¼) and 0.01 eV of Gaussian smearing. The meta-GGA r²SCAN and the screened hybrid HSE06 each relaxed all the atoms, at a fixed lattice. The learned potential PET-MAD proposed the forms. Each defect is in its lowest held charge, and a group such as OH is whole unless a note says otherwise. A layer's band edges are calculated apart, in the same functional on a k-mesh, and lined up by the potential at its inner atoms. They are the bulk material's, and lack a thin layer's confinement, though a monolayer's are those of the lone sheet. A crystal's have r²SCAN's shift from spin–orbit coupling, which nothing else has, and a glass's lie in the tails of its bands. Against 10 measured activation energies of H₂'s reaction with dangling bonds and of the H's loss, with zero-point terms, HSE06 was 0.35 eV off on average (16% of their size). That missed our marks, but beat predicting no change between like cases. The others' mean misses were: HISS 0.36 eV (17%), r²SCAN 0.39 eV (18%). At the Si and Ge of a channel, its barriers counted from H₂ in the gas were on average 0.33 eV too low (21%), and its energies to free an H atom 0.48 eV too high (18%). Some of the measured barriers count from H₂ dissolved in the oxide, which could move that first error by 0.1 eV (6%) either way. Those are all in Si, SiGe, SiC or SiO₂, and no other material's, passivant's or step's energy was checked. r²SCAN's anharmonic X–H stretches were on average 2.6% from 12 measured ones, some of them on free surfaces. That failed our check, as it did no better between like cases than predicting no change. Against 10 measured levels of dangling bonds at Si and SiC under SiO₂, HSE06 was 0.58 eV off on average (28% of the gap). That failed our check, as it did no better between like cases than predicting no change. On Si its +1/0 levels were on average 0.31 eV too low (28%), and its 0/−1 levels 0.13 eV too high (12%). On SiC those of a C adatom over a second-layer C, which may not be the measured centre, were 2.01 eV too high (62%). Against 46 measured levels of main-group defects in bulk crystals, placed in the middle of such stacks' channels, HSE06 gave a value for 43, and was 0.13 eV off on average (7% of the gap). That missed our marks, but beat predicting no change between like cases. Against 24 measured levels of transition metals placed likewise, HSE06 was 0.18 eV off on average (13% of the gap). That passed our check. Against 9 measured levels in insulators, which are less surely assigned, HSE06 gave a value for 7, and was 0.54 eV off on average (8% of the insulator's calculated gap), mostly too low. That missed our marks, but beat predicting no change between like cases. Against 36 measured valence offsets at insulators, HSE06 was 0.73 eV off on average (36% of their size), mostly too low. That missed our marks, but beat predicting no change between like cases. HSE06's isotropic hyperfine couplings were a median of 22% from 9 measured ones. That missed our marks, but beat predicting no change between like cases. On SiO₂ on strained Si₀.₇₅Ge₀.₂₅(001): The disorder of so small a cell leaves a built-in field of about 0.5 V/nm in the film, in HSE06, which shifts its levels with depth. The alloy's order has two planes of pure Si and two of half Ge in turn, which a trend with depth will follow. The three planes beside interface 2 have no Ge."}, {"for": ["50%: a vacancy of O, with Si₀.₅Ge₀.₅"], "about": "Plane-wave PAW DFT, with waves that fade out about a cutoff of 510 eV and end at 561, the one k-point (¼, ¼, ¼) and 0.01 eV of Gaussian smearing. The meta-GGA r²SCAN and the screened hybrid HSE06 each relaxed all the atoms, at a fixed lattice. The learned potential PET-MAD proposed the forms. Each defect is in its lowest held charge, and a group such as OH is whole unless a note says otherwise. A layer's band edges are calculated apart, in the same functional on a k-mesh, and lined up by the potential at its inner atoms. They are the bulk material's, and lack a thin layer's confinement, though a monolayer's are those of the lone sheet. A crystal's have r²SCAN's shift from spin–orbit coupling, which nothing else has, and a glass's lie in the tails of its bands. Against 10 measured activation energies of H₂'s reaction with dangling bonds and of the H's loss, with zero-point terms, HSE06 was 0.35 eV off on average (16% of their size). That missed our marks, but beat predicting no change between like cases. The others' mean misses were: HISS 0.36 eV (17%), r²SCAN 0.39 eV (18%). At the Si and Ge of a channel, its barriers counted from H₂ in the gas were on average 0.33 eV too low (21%), and its energies to free an H atom 0.48 eV too high (18%). Some of the measured barriers count from H₂ dissolved in the oxide, which could move that first error by 0.1 eV (6%) either way. Those are all in Si, SiGe, SiC or SiO₂, and no other material's, passivant's or step's energy was checked. r²SCAN's anharmonic X–H stretches were on average 2.6% from 12 measured ones, some of them on free surfaces. That failed our check, as it did no better between like cases than predicting no change. Against 10 measured levels of dangling bonds at Si and SiC under SiO₂, HSE06 was 0.58 eV off on average (28% of the gap). That failed our check, as it did no better between like cases than predicting no change. On Si its +1/0 levels were on average 0.31 eV too low (28%), and its 0/−1 levels 0.13 eV too high (12%). On SiC those of a C adatom over a second-layer C, which may not be the measured centre, were 2.01 eV too high (62%). Against 46 measured levels of main-group defects in bulk crystals, placed in the middle of such stacks' channels, HSE06 gave a value for 43, and was 0.13 eV off on average (7% of the gap). That missed our marks, but beat predicting no change between like cases. Against 24 measured levels of transition metals placed likewise, HSE06 was 0.18 eV off on average (13% of the gap). That passed our check. Against 9 measured levels in insulators, which are less surely assigned, HSE06 gave a value for 7, and was 0.54 eV off on average (8% of the insulator's calculated gap), mostly too low. That missed our marks, but beat predicting no change between like cases. Against 36 measured valence offsets at insulators, HSE06 was 0.73 eV off on average (36% of their size), mostly too low. That missed our marks, but beat predicting no change between like cases. HSE06's isotropic hyperfine couplings were a median of 22% from 9 measured ones. That missed our marks, but beat predicting no change between like cases. For SiO₂ on strained Si₀.₅Ge₀.₅(001), the HSE06 barrier for electrons from Si₀.₅Ge₀.₅ into amorphous SiO₂, as a mean over its interfaces, is 0.70 eV (23%) under one laboratory's measurement. On SiO₂ on strained Si₀.₅Ge₀.₅(001): The disorder of so small a cell leaves a built-in field of about 0.5 V/nm in the film, in HSE06, which shifts its levels with depth."}], "members": [{"member": "25%: a vacancy of O, with Si₀.₇₅Ge₀.₂₅", "HSE06": 0.67, "HISS": 0.46, "r²SCAN": 0.59}, {"member": "50%: a vacancy of O, with Si₀.₅Ge₀.₅", "HSE06": 0.7, "HISS": 0.47, "r²SCAN": 0.6}], "agreement": {"margin": 0.05, "all methods": {"on_each_member's_sign": {"agree": 2, "disagree": 0}, "on_each_pair's_order": {"agree": 0, "disagree": 0, "too_close_to_tell": 1}}, "HISS against HSE06": {"on_each_member's_sign": {"agree": 2, "disagree": 0}, "on_each_pair's_order": {"agree": 0, "disagree": 0, "too_close_to_tell": 1}, "mean_difference": -0.22, "mean_absolute_difference_as_percent_of_the_mean_size": 32.1, "mean_absolute_difference_in_changes_between_members_as_percent_of_their_mean_size": null}, "r²SCAN against HSE06": {"on_each_member's_sign": {"agree": 2, "disagree": 0}, "on_each_pair's_order": {"agree": 0, "disagree": 0, "too_close_to_tell": 1}, "mean_difference": -0.09, "mean_absolute_difference_as_percent_of_the_mean_size": 13.1, "mean_absolute_difference_in_changes_between_members_as_percent_of_their_mean_size": null}}}, {"quantity": "the level +1/0 with the passivant, in eV over the valence edge of the material that each member names", "methods_and_checks": [{"for": ["25%: a vacancy of O, with Si₀.₇₅Ge₀.₂₅"], "about": "Plane-wave PAW DFT, with waves that fade out about a cutoff of 510 eV and end at 561, the one k-point (¼, ¼, ¼) and 0.01 eV of Gaussian smearing. The meta-GGA r²SCAN and the screened hybrid HSE06 each relaxed all the atoms, at a fixed lattice. The learned potential PET-MAD proposed the forms. Each defect is in its lowest held charge, and a group such as OH is whole unless a note says otherwise. A layer's band edges are calculated apart, in the same functional on a k-mesh, and lined up by the potential at its inner atoms. They are the bulk material's, and lack a thin layer's confinement, though a monolayer's are those of the lone sheet. A crystal's have r²SCAN's shift from spin–orbit coupling, which nothing else has, and a glass's lie in the tails of its bands. Against 10 measured activation energies of H₂'s reaction with dangling bonds and of the H's loss, with zero-point terms, HSE06 was 0.35 eV off on average (16% of their size). That missed our marks, but beat predicting no change between like cases. The others' mean misses were: HISS 0.36 eV (17%), r²SCAN 0.39 eV (18%). At the Si and Ge of a channel, its barriers counted from H₂ in the gas were on average 0.33 eV too low (21%), and its energies to free an H atom 0.48 eV too high (18%). Some of the measured barriers count from H₂ dissolved in the oxide, which could move that first error by 0.1 eV (6%) either way. Those are all in Si, SiGe, SiC or SiO₂, and no other material's, passivant's or step's energy was checked. r²SCAN's anharmonic X–H stretches were on average 2.6% from 12 measured ones, some of them on free surfaces. That failed our check, as it did no better between like cases than predicting no change. Against 10 measured levels of dangling bonds at Si and SiC under SiO₂, HSE06 was 0.58 eV off on average (28% of the gap). That failed our check, as it did no better between like cases than predicting no change. On Si its +1/0 levels were on average 0.31 eV too low (28%), and its 0/−1 levels 0.13 eV too high (12%). On SiC those of a C adatom over a second-layer C, which may not be the measured centre, were 2.01 eV too high (62%). Against 46 measured levels of main-group defects in bulk crystals, placed in the middle of such stacks' channels, HSE06 gave a value for 43, and was 0.13 eV off on average (7% of the gap). That missed our marks, but beat predicting no change between like cases. Against 24 measured levels of transition metals placed likewise, HSE06 was 0.18 eV off on average (13% of the gap). That passed our check. Against 9 measured levels in insulators, which are less surely assigned, HSE06 gave a value for 7, and was 0.54 eV off on average (8% of the insulator's calculated gap), mostly too low. That missed our marks, but beat predicting no change between like cases. Against 36 measured valence offsets at insulators, HSE06 was 0.73 eV off on average (36% of their size), mostly too low. That missed our marks, but beat predicting no change between like cases. HSE06's isotropic hyperfine couplings were a median of 22% from 9 measured ones. That missed our marks, but beat predicting no change between like cases. On SiO₂ on strained Si₀.₇₅Ge₀.₂₅(001): The disorder of so small a cell leaves a built-in field of about 0.5 V/nm in the film, in HSE06, which shifts its levels with depth. The alloy's order has two planes of pure Si and two of half Ge in turn, which a trend with depth will follow. The three planes beside interface 2 have no Ge."}, {"for": ["50%: a vacancy of O, with Si₀.₅Ge₀.₅"], "about": "Plane-wave PAW DFT, with waves that fade out about a cutoff of 510 eV and end at 561, the one k-point (¼, ¼, ¼) and 0.01 eV of Gaussian smearing. The meta-GGA r²SCAN and the screened hybrid HSE06 each relaxed all the atoms, at a fixed lattice. The learned potential PET-MAD proposed the forms. Each defect is in its lowest held charge, and a group such as OH is whole unless a note says otherwise. A layer's band edges are calculated apart, in the same functional on a k-mesh, and lined up by the potential at its inner atoms. They are the bulk material's, and lack a thin layer's confinement, though a monolayer's are those of the lone sheet. A crystal's have r²SCAN's shift from spin–orbit coupling, which nothing else has, and a glass's lie in the tails of its bands. Against 10 measured activation energies of H₂'s reaction with dangling bonds and of the H's loss, with zero-point terms, HSE06 was 0.35 eV off on average (16% of their size). That missed our marks, but beat predicting no change between like cases. The others' mean misses were: HISS 0.36 eV (17%), r²SCAN 0.39 eV (18%). At the Si and Ge of a channel, its barriers counted from H₂ in the gas were on average 0.33 eV too low (21%), and its energies to free an H atom 0.48 eV too high (18%). Some of the measured barriers count from H₂ dissolved in the oxide, which could move that first error by 0.1 eV (6%) either way. Those are all in Si, SiGe, SiC or SiO₂, and no other material's, passivant's or step's energy was checked. r²SCAN's anharmonic X–H stretches were on average 2.6% from 12 measured ones, some of them on free surfaces. That failed our check, as it did no better between like cases than predicting no change. Against 10 measured levels of dangling bonds at Si and SiC under SiO₂, HSE06 was 0.58 eV off on average (28% of the gap). That failed our check, as it did no better between like cases than predicting no change. On Si its +1/0 levels were on average 0.31 eV too low (28%), and its 0/−1 levels 0.13 eV too high (12%). On SiC those of a C adatom over a second-layer C, which may not be the measured centre, were 2.01 eV too high (62%). Against 46 measured levels of main-group defects in bulk crystals, placed in the middle of such stacks' channels, HSE06 gave a value for 43, and was 0.13 eV off on average (7% of the gap). That missed our marks, but beat predicting no change between like cases. Against 24 measured levels of transition metals placed likewise, HSE06 was 0.18 eV off on average (13% of the gap). That passed our check. Against 9 measured levels in insulators, which are less surely assigned, HSE06 gave a value for 7, and was 0.54 eV off on average (8% of the insulator's calculated gap), mostly too low. That missed our marks, but beat predicting no change between like cases. Against 36 measured valence offsets at insulators, HSE06 was 0.73 eV off on average (36% of their size), mostly too low. That missed our marks, but beat predicting no change between like cases. HSE06's isotropic hyperfine couplings were a median of 22% from 9 measured ones. That missed our marks, but beat predicting no change between like cases. For SiO₂ on strained Si₀.₅Ge₀.₅(001), the HSE06 barrier for electrons from Si₀.₅Ge₀.₅ into amorphous SiO₂, as a mean over its interfaces, is 0.70 eV (23%) under one laboratory's measurement. On SiO₂ on strained Si₀.₅Ge₀.₅(001): The disorder of so small a cell leaves a built-in field of about 0.5 V/nm in the film, in HSE06, which shifts its levels with depth."}], "members": [{"member": "25%: a vacancy of O, with Si₀.₇₅Ge₀.₂₅", "HSE06": 0.44, "HISS": 0.5, "TASK": 0.2, "r²SCAN": 0.17}, {"member": "50%: a vacancy of O, with Si₀.₅Ge₀.₅", "HSE06": 0.22, "HISS": 0.26, "TASK": -0.02, "r²SCAN": -0.03}], "agreement": {"margin": 0.05, "HISS against HSE06": {"on_each_member's_sign": {"agree": 2, "disagree": 0}, "on_each_pair's_order": {"agree": 1, "disagree": 0}, "mean_difference": 0.05, "mean_absolute_difference_as_percent_of_the_mean_size": 15.2, "mean_absolute_difference_in_changes_between_members_as_percent_of_their_mean_size": 9.1}, "TASK against HSE06": {"on_each_member's_sign": {"agree": 1, "disagree": 0, "too_close_to_tell": 1}, "on_each_pair's_order": {"agree": 1, "disagree": 0}, "mean_difference": -0.24, "mean_absolute_difference_as_percent_of_the_mean_size": 72.7, "mean_absolute_difference_in_changes_between_members_as_percent_of_their_mean_size": 0.0}, "r²SCAN against HSE06": {"on_each_member's_sign": {"agree": 1, "disagree": 0, "too_close_to_tell": 1}, "on_each_pair's_order": {"agree": 1, "disagree": 0}, "mean_difference": -0.26, "mean_absolute_difference_as_percent_of_the_mean_size": 78.8, "mean_absolute_difference_in_changes_between_members_as_percent_of_their_mean_size": 9.1}}}, {"quantity": "the level 0/−1 with the passivant, in eV over the valence edge of the material that each member names", "methods_and_checks": [{"for": ["25%: a vacancy of O, with Si₀.₇₅Ge₀.₂₅"], "about": "Plane-wave PAW DFT, with waves that fade out about a cutoff of 510 eV and end at 561, the one k-point (¼, ¼, ¼) and 0.01 eV of Gaussian smearing. The meta-GGA r²SCAN and the screened hybrid HSE06 each relaxed all the atoms, at a fixed lattice. The learned potential PET-MAD proposed the forms. Each defect is in its lowest held charge, and a group such as OH is whole unless a note says otherwise. A layer's band edges are calculated apart, in the same functional on a k-mesh, and lined up by the potential at its inner atoms. They are the bulk material's, and lack a thin layer's confinement, though a monolayer's are those of the lone sheet. A crystal's have r²SCAN's shift from spin–orbit coupling, which nothing else has, and a glass's lie in the tails of its bands. Against 10 measured activation energies of H₂'s reaction with dangling bonds and of the H's loss, with zero-point terms, HSE06 was 0.35 eV off on average (16% of their size). That missed our marks, but beat predicting no change between like cases. The others' mean misses were: HISS 0.36 eV (17%), r²SCAN 0.39 eV (18%). At the Si and Ge of a channel, its barriers counted from H₂ in the gas were on average 0.33 eV too low (21%), and its energies to free an H atom 0.48 eV too high (18%). Some of the measured barriers count from H₂ dissolved in the oxide, which could move that first error by 0.1 eV (6%) either way. Those are all in Si, SiGe, SiC or SiO₂, and no other material's, passivant's or step's energy was checked. r²SCAN's anharmonic X–H stretches were on average 2.6% from 12 measured ones, some of them on free surfaces. That failed our check, as it did no better between like cases than predicting no change. Against 10 measured levels of dangling bonds at Si and SiC under SiO₂, HSE06 was 0.58 eV off on average (28% of the gap). That failed our check, as it did no better between like cases than predicting no change. On Si its +1/0 levels were on average 0.31 eV too low (28%), and its 0/−1 levels 0.13 eV too high (12%). On SiC those of a C adatom over a second-layer C, which may not be the measured centre, were 2.01 eV too high (62%). Against 46 measured levels of main-group defects in bulk crystals, placed in the middle of such stacks' channels, HSE06 gave a value for 43, and was 0.13 eV off on average (7% of the gap). That missed our marks, but beat predicting no change between like cases. Against 24 measured levels of transition metals placed likewise, HSE06 was 0.18 eV off on average (13% of the gap). That passed our check. Against 9 measured levels in insulators, which are less surely assigned, HSE06 gave a value for 7, and was 0.54 eV off on average (8% of the insulator's calculated gap), mostly too low. That missed our marks, but beat predicting no change between like cases. Against 36 measured valence offsets at insulators, HSE06 was 0.73 eV off on average (36% of their size), mostly too low. That missed our marks, but beat predicting no change between like cases. HSE06's isotropic hyperfine couplings were a median of 22% from 9 measured ones. That missed our marks, but beat predicting no change between like cases. On SiO₂ on strained Si₀.₇₅Ge₀.₂₅(001): The disorder of so small a cell leaves a built-in field of about 0.5 V/nm in the film, in HSE06, which shifts its levels with depth. The alloy's order has two planes of pure Si and two of half Ge in turn, which a trend with depth will follow. The three planes beside interface 2 have no Ge."}, {"for": ["50%: a vacancy of O, with Si₀.₅Ge₀.₅"], "about": "Plane-wave PAW DFT, with waves that fade out about a cutoff of 510 eV and end at 561, the one k-point (¼, ¼, ¼) and 0.01 eV of Gaussian smearing. The meta-GGA r²SCAN and the screened hybrid HSE06 each relaxed all the atoms, at a fixed lattice. The learned potential PET-MAD proposed the forms. Each defect is in its lowest held charge, and a group such as OH is whole unless a note says otherwise. A layer's band edges are calculated apart, in the same functional on a k-mesh, and lined up by the potential at its inner atoms. They are the bulk material's, and lack a thin layer's confinement, though a monolayer's are those of the lone sheet. A crystal's have r²SCAN's shift from spin–orbit coupling, which nothing else has, and a glass's lie in the tails of its bands. Against 10 measured activation energies of H₂'s reaction with dangling bonds and of the H's loss, with zero-point terms, HSE06 was 0.35 eV off on average (16% of their size). That missed our marks, but beat predicting no change between like cases. The others' mean misses were: HISS 0.36 eV (17%), r²SCAN 0.39 eV (18%). At the Si and Ge of a channel, its barriers counted from H₂ in the gas were on average 0.33 eV too low (21%), and its energies to free an H atom 0.48 eV too high (18%). Some of the measured barriers count from H₂ dissolved in the oxide, which could move that first error by 0.1 eV (6%) either way. Those are all in Si, SiGe, SiC or SiO₂, and no other material's, passivant's or step's energy was checked. r²SCAN's anharmonic X–H stretches were on average 2.6% from 12 measured ones, some of them on free surfaces. That failed our check, as it did no better between like cases than predicting no change. Against 10 measured levels of dangling bonds at Si and SiC under SiO₂, HSE06 was 0.58 eV off on average (28% of the gap). That failed our check, as it did no better between like cases than predicting no change. On Si its +1/0 levels were on average 0.31 eV too low (28%), and its 0/−1 levels 0.13 eV too high (12%). On SiC those of a C adatom over a second-layer C, which may not be the measured centre, were 2.01 eV too high (62%). Against 46 measured levels of main-group defects in bulk crystals, placed in the middle of such stacks' channels, HSE06 gave a value for 43, and was 0.13 eV off on average (7% of the gap). That missed our marks, but beat predicting no change between like cases. Against 24 measured levels of transition metals placed likewise, HSE06 was 0.18 eV off on average (13% of the gap). That passed our check. Against 9 measured levels in insulators, which are less surely assigned, HSE06 gave a value for 7, and was 0.54 eV off on average (8% of the insulator's calculated gap), mostly too low. That missed our marks, but beat predicting no change between like cases. Against 36 measured valence offsets at insulators, HSE06 was 0.73 eV off on average (36% of their size), mostly too low. That missed our marks, but beat predicting no change between like cases. HSE06's isotropic hyperfine couplings were a median of 22% from 9 measured ones. That missed our marks, but beat predicting no change between like cases. For SiO₂ on strained Si₀.₅Ge₀.₅(001), the HSE06 barrier for electrons from Si₀.₅Ge₀.₅ into amorphous SiO₂, as a mean over its interfaces, is 0.70 eV (23%) under one laboratory's measurement. On SiO₂ on strained Si₀.₅Ge₀.₅(001): The disorder of so small a cell leaves a built-in field of about 0.5 V/nm in the film, in HSE06, which shifts its levels with depth."}], "members": [{"member": "25%: a vacancy of O, with Si₀.₇₅Ge₀.₂₅", "r²SCAN": 0.64}, {"member": "50%: a vacancy of O, with Si₀.₅Ge₀.₅", "HSE06": 0.62, "HISS": 0.95, "TASK": 0.5, "r²SCAN": 0.39}]}]}